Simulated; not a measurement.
{"formula": "Cr3W(PO4)6", "space_group": "P1", "property": "Bader charges", "method": {"name": "r²SCAN+U (U = 1 eV on Cr and 3 eV on W), with Bader's analysis of the density", "program": "our DFT code", "known_error": "In our tests on over 100 crystals, our DFT code's and VASP's mean charges of an element differed by 0.01 e in the median, and by about 0.3 e at most, in perchlorates, where our DFT code's match a calculation with all the electrons."}, "notes": ["Sites are numbered by element in the order of the structure's list, and are given only where an element's atoms differ by 0.05 e or more.", "A Bader charge is not an oxidation state: in a salt it's usually smaller, and in an alloy it also counts how the atoms share the space.", "Our own script averages the atoms' charges, and gives any maximum of the density on a bond between two like atoms of a non-metal or metalloid to those atoms.", "The values leave out spin–orbit coupling.", "The remaining notes are on the crystal's structure and ground state.", "r²SCAN+U can choose the wrong magnetic order, or give one to a crystal that really has none.", "With a U, an order of the d orbitals can distort a crystal far more than it really does."], "caution": "The crystal's structure or ground state is in some doubt; see the notes after the results.", "values": {"mean_charges_e": {"Cr": 2.23, "W": 3.35, "P": 3.91, "O": -1.4}, "charges_of_unlike_sites_e": {"O1": -1.39, "O2": -1.36, "O3": -1.42, "O4": -1.43, "O5": -1.33, "O6": -1.45, "O7": -1.42, "O8": -1.43, "O9": -1.43, "O10": -1.42, "O11": -1.38, "O12": -1.39, "O13": -1.38, "O14": -1.35, "O15": -1.38, "O16": -1.38, "O17": -1.43, "O18": -1.43, "O19": -1.43, "O20": -1.35, "O21": -1.38, "O22": -1.41, "O23": -1.35, "O24": -1.39}, "mean_basin_volumes_Å3": {"Cr": 6.7, "W": 8.4, "P": 2.8, "O": 15.4}}, "structure": {"cell": {"a": 8.269, "b": 8.277, "c": 8.659, "alpha": 61.6, "beta": 61.64, "gamma": 60.09}, "sites": [["Cr", "1a", 0, 0, 0], ["Cr", "1a", 0.2056, 0.2193, 0.3548], ["Cr", "1a", 0.4999, 0.5048, 0.4848], ["W", "1a", 0.7135, 0.7189, 0.8424], ["P", "1a", 0.1119, 0.3837, 0.6667], ["P", "1a", 0.3144, 0.893, 0.179], ["P", "1a", 0.3807, 0.8331, 0.6654], ["P", "1a", 0.6054, 0.3181, 0.1803], ["P", "1a", 0.8281, 0.1168, 0.6691], ["P", "1a", 0.8847, 0.6114, 0.1838], ["O", "1a", 0.0205, 0.0924, 0.5092], ["O", "1a", 0.0418, 0.4052, 0.2091], ["O", "1a", 0.056, 0.2308, 0.8496], ["O", "1a", 0.0775, 0.3806, 0.5115], ["O", "1a", 0.1146, 0.964, 0.1559], ["O", "1a", 0.2333, 0.8511, 0.8501], ["O", "1a", 0.3142, 0.3746, 0.6301], ["O", "1a", 0.3354, 0.0497, 0.2034], ["O", "1a", 0.3375, 0.6965, 0.33], ["O", "1a", 0.367, 0.0261, 0.5093], ["O", "1a", 0.3748, 0.6766, 0.624], ["O", "1a", 0.3953, 0.3423, 0.2209], ["O", "1a", 0.4768, 0.8579, 0.9933], ["O", "1a", 0.5872, 0.7612, 0.687], ["O", "1a", 0.6301, 0.354, 0.3255], ["O", "1a", 0.6528, 0.4851, 0.9947], ["O", "1a", 0.6672, 0.314, 0.6353], ["O", "1a", 0.6934, 0.6276, 0.3406], ["O", "1a", 0.7511, 0.1221, 0.1586], ["O", "1a", 0.7597, 0.9565, 0.6951], ["O", "1a", 0.844, 0.6608, 0.0038], ["O", "1a", 0.857, 0.0598, 0.851], ["O", "1a", 0.9566, 0.586, 0.6981], ["O", "1a", 0.9607, 0.7611, 0.1493]], "relaxed_in": "r²SCAN+U (U = 1 eV on Cr and 3 eV on W)", "starting_structure": "a calculated one from the Materials Project"}, "ground_state": {"method": "r²SCAN+U", "program": "our DFT code", "energy_above_hull_meV_per_atom": 28, "magnetic_order": "ferromagnetic"}, "notes_on_the_results": {"notes": ["The basins leave out 4% of the cell, where the density is under 0.001 electrons per bohr³.", "The remaining notes are on the crystal's structure and ground state.", "The crystal's relaxation began in space group R3 with 34 atoms in the primitive cell, and didn't keep that symmetry.", "In our tests on oxides of tetravalent or pentavalent Cr, so narrow a gap in r²SCAN with a U was typically a quarter of HSE06's. So it may be several times too narrow, though the only one that we could set against measurement was too wide."]}, "run_times": {"this_property": ["Our DFT code, r²SCAN+U single point with Bader charges (34 atoms, 192 k-points, spin-polarised): 5.3 min on 16 vCPUs (AMD EPYC)."]}}